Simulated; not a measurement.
{"formula": "PbCoHBP2O9", "space_group": "P-1", "property": "band gap and magnetic moments under pressure", "method": {"name": "r²SCAN+U (U = 2.3 eV on Co), from cells of slightly less and more volume with the shape and atoms relaxed, at 0 K", "program": "dft", "known_error": "In our tests of r²SCAN on nine mostly stiff crystals without moments, the gap's dE/d ln V was on average 1.0 eV from the measured one and its dE/dP 7 meV per GPa, though a soft crystal's error per GPa can be many times that, and those tests say nothing of a magnet's slopes."}, "notes": ["The slopes leave out spin–orbit coupling, which can change them.", "The remaining notes are on the crystal's structure and ground state.", "In our tests on oxides, the gap in r²SCAN with a U missed measured ones by 0.5 eV on average, and was about as often too wide as too narrow.", "r²SCAN+U can choose the wrong magnetic order, or give one to a crystal that really has none."], "caution": "Some of these results are doubtful; see the notes after them.", "structure": {"cell": {"a": 5.222, "b": 7.888, "c": 8.401, "alpha": 89.96, "beta": 79.36, "gamma": 87.75}, "sites": [["Pb", "2i", 0.2312, 0.3047, 0.0808], ["Co", "2i", 0.2311, 0.8016, 0.1977], ["H", "2i", 0.0227, 0.8332, 0.5006], ["B", "2i", 0.3749, 0.7457, 0.5452], ["P", "2i", 0.2723, 0.9352, 0.8191], ["P", "2i", 0.3066, 0.4306, 0.7044], ["O", "2i", 0.0115, 0.0302, 0.1998], ["O", "2i", 0.0595, 0.3734, 0.8144], ["O", "2i", 0.1994, 0.815, 0.4429], ["O", "2i", 0.2346, 0.6082, 0.6424], ["O", "2i", 0.2783, 0.7898, 0.942], ["O", "2i", 0.377, 0.3117, 0.554], ["O", "2i", 0.4003, 0.093, 0.8659], ["O", "2i", 0.444, 0.8716, 0.656], ["O", "2i", 0.4709, 0.5675, 0.2006]], "relaxed_in": "r²SCAN+U (U = 2.3 eV on Co)", "starting_structure": "a calculated one from the Materials Project"}, "values": {"gap_slope_with_pressure_meV_per_GPa": -7.1, "gap_slope_with_log_volume_eV": 0.49, "least_direct_gap_slope_with_log_volume_eV": 0.49, "log_moment_slope_with_log_volume": 0.01, "hydrostatic_bulk_modulus_GPa": 68.9}, "ground_state": {"method": "r²SCAN+U", "program": "dft", "energy_above_hull_meV_per_atom": 0, "band_gap_eV": 3.84, "band_gap_with_spin_orbit_eV": 3.79, "magnetic_order": "antiferromagnetic"}, "notes_on_the_results": {"notes": ["With 2% less and more volume (steps of 0.02 in ln V), and the shape and atoms relaxed, in the same magnetic order, the pressure changes by +1.52 and −1.24 GPa, which is a bulk modulus of 68.9 GPa. Each 1% of volume changes a by 0.42%, b by 0.34% and c by 0.24%, and the angles too.", "The r²SCAN+U gap changes by −11 meV when squeezed and by +9 meV when stretched, so dE/d ln V is 0.49 eV and dE/dP is −7.1 meV per GPa.", "The gap stays direct, so the least direct gap has nearly the same slope.", "The integral of the spin density's size, which is 0.20 μB per atom, changes by −0.02% when squeezed and by +0.02% when stretched, so d ln m/d ln V is 0.01.", "A slope of under 1 eV in the volume is within the method's error, so even its sign is unsure."]}, "run_times": {"this_property": ["r²SCAN+U relaxation in a fixed cell, 9 runs (30 atoms, 112 k-points, spin-polarised): from 4.0 min (5 steps) to 11 min (7 steps) on 16 vCPUs, summing to 74 min.", "r²SCAN+U single point with band energies, 3 runs (30 atoms, 112 k-points, spin-polarised): from 2.1 min to 4.6 min (both of those: bands at 69 k-points) on 16 vCPUs (Intel Xeon), summing to 9.4 min.", "Together these used 22 vCPU-hours."]}}